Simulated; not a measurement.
{"formula": "SrAu10Zn2", "space_group": "Fmmm", "property": "electric field gradients and quadrupole couplings", "method": {"name": "r²SCAN", "program": "dft", "known_error": "These runs use's own PAW data, which differ from the ground state's."}, "notes": ["The gradients are for atoms at rest. Vzz is the tensor's principal value of largest size. A coupling is the size of eQVzz/h, for the isotope's tabulated quadrupole moment Q (Stone, IAEA, INDC(NDS)-0833, 2021). A site's number counts its element's sites in the structure's order.", "Spin–orbit coupling is left out, which can move the gradients at and beside Au. In our tests it moved some heavy elements' by next to nothing, and Bi's in Bi₂Se₃ by over half."], "caution": "Some of these results are doubtful; see the notes after them.", "structure": {"cell": {"a": 5.486, "b": 12.717, "c": 13.972}, "sites": [["Sr", "4a", 0, 0, 0], ["Au", "8e", 0.25, 0.25, 0], ["Au", "16m", 0, 0.1105, 0.3794], ["Au", "16m", 0, 0.166, 0.174], ["Zn", "8d", 0.25, 0, 0.25]], "relaxed_in": "r²SCAN", "starting_structure": "a calculated one from the Alexandria database"}, "values": {"sites": {"Sr": {"Vzz_1e21_V_per_m2": 1.94, "asymmetry": 0.15, "isotope": "87Sr", "quadrupole_coupling_size_MHz": 14.3, "highest_NQR_line_MHz": 2.38}, "Au1": {"Vzz_1e21_V_per_m2": 20.6, "asymmetry": 0.98, "isotope": "197Au", "quadrupole_coupling_size_MHz": 272, "highest_NQR_line_MHz": 156}, "Au2": {"Vzz_1e21_V_per_m2": -15.4, "asymmetry": 0.39, "Vzz_axis": "at 36° to its shortest bond (to Zn)", "isotope": "197Au", "quadrupole_coupling_size_MHz": 204, "highest_NQR_line_MHz": 104}, "Au3": {"Vzz_1e21_V_per_m2": 12.6, "asymmetry": 0.59, "Vzz_axis": "towards a neighbouring Au", "isotope": "197Au", "quadrupole_coupling_size_MHz": 167, "highest_NQR_line_MHz": 88.0}, "Zn": {"Vzz_1e21_V_per_m2": 3.44, "asymmetry": 0.29, "isotope": "67Zn", "quadrupole_coupling_size_MHz": 10.1, "highest_NQR_line_MHz": 2.99}}}, "ground_state": {"method": "r²SCAN", "program": "dft", "energy_above_hull_meV_per_atom": 19, "magnetic_order": "none"}, "notes_on_the_results": {"notes": ["By Löwdin's projections in the DFT code, Au1's d orbitals hold 9.74 electrons, and dxy + dx²−y² − (dxz + dyz)/2 − dz² is −0.01, with z along the axis of Vzz; Au2's d orbitals hold 9.76 electrons, and dxy + dx²−y² − (dxz + dyz)/2 − dz² is +0.03, with z along the axis of Vzz; Au3's d orbitals hold 9.80 electrons, and dxy + dx²−y² − (dxz + dyz)/2 − dz² is 0.00, with z along the axis of Vzz. These counts move charge from anions to cations, so they compare only between sites with like neighbours, and to about 0.03 electron. A positive imbalance makes Vzz more positive, but uneven p orbitals, which aren't counted, often outweigh it.", "The gradient at Au1, Au2 and Au3 is less sure than the known error says. Those of linear gold(I) were 11 to 38% too small, and those of square-planar gold(III) up to 1.9 mm/s off, most of all where the measured one is near zero.", "At Sr and Zn, a coarser mesh of k-points may change the gradient by up to a quarter, or by 0.04 × 10²¹ V/m² where it is small.", "Where the asymmetry is near 1, Vzz's sign and axis say little."]}, "run_times": {"this_property": ["r²SCAN single point with electric field gradients (13 atoms, 864 k-points): 98 s on 4 vCPUs (Intel Xeon).", "r²SCAN single point with electric field gradients on a coarser k-mesh as a check (13 atoms, 384 k-points): 85 s on 4 vCPUs (Intel Xeon).", "r²SCAN single point (13 atoms, 384 k-points): 15 s on 16 vCPUs (AMD EPYC).", "Together these used 16 vCPU-minutes."]}}